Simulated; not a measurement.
{"formula": "Ti4NiRu", "space_group": "P4/mmm", "property": "electric field gradients and quadrupole couplings", "method": {"name": "r²SCAN", "program": "our DFT code", "known_error": "In our tests on 74 crystals, 83 quadrupole couplings of various elements lay typically 10% from the measured ones, and within 25% four times in five, though small ones can be far off."}, "notes": ["The gradients are for atoms at rest. Vzz is the tensor's principal value of largest size. A coupling is the size of eQVzz/h, for the isotope's tabulated quadrupole moment Q (Stone, IAEA, INDC(NDS)-0833, 2021). A site's number counts its element's sites in the structure's order.", "The gradient at Ni is less sure than the known error says. In our repeats of gradients over 0.3 × 10²¹ V/m² that passed our other checks, our DFT code's and VASP's sizes differed by over a quarter at 17 of 48 sites of Ni and 12 of 44 of Ir, against 4% of all others."], "caution": "Some of these results are doubtful; see the notes after them.", "values": {"sites": {"Ti1": {"Vzz_1e21_V_per_m2": 1.35, "asymmetry": 0.0, "Vzz_axis": "along c", "isotope": "49Ti", "quadrupole_coupling_size_MHz": 8.09, "highest_NQR_line_MHz": 1.73}, "Ti2": {"Vzz_1e21_V_per_m2": 1.79, "asymmetry": 0.0, "Vzz_axis": "along c", "isotope": "49Ti", "quadrupole_coupling_size_MHz": 10.7, "highest_NQR_line_MHz": 2.3}, "Ni": {"Vzz_1e21_V_per_m2": -1.16, "asymmetry": 0.0, "isotope": "61Ni", "quadrupole_coupling_size_MHz": 4.55, "highest_NQR_line_MHz": 2.27}, "Ru": {"Vzz_1e21_V_per_m2": 0.79, "asymmetry": 0.0, "isotope": "101Ru", "quadrupole_coupling_size_MHz": 8.81, "highest_NQR_line_MHz": 2.64}}}, "structure": {"cell": {"a": 3.044, "c": 9.584}, "sites": [["Ti", "2g", 0, 0, 0.3407], ["Ti", "2h", 0.5, 0.5, 0.1553], ["Ni", "1a", 0, 0, 0], ["Ru", "1d", 0.5, 0.5, 0.5]], "relaxed_in": "r²SCAN", "starting_structure": "a calculated one from the Alexandria database"}, "ground_state": {"method": "r²SCAN", "program": "our DFT code", "energy_above_hull_meV_per_atom": 17, "magnetic_order": "none"}, "notes_on_the_results": {"notes": ["At Ni and Ru, a coarser mesh of k-points may change the gradient by up to a quarter, or by 0.04 × 10²¹ V/m² where it is small."]}, "run_times": {"this_property": ["Our DFT code, r²SCAN single point with electric field gradients (6 atoms, 4,332 k-points): 9 s on 16 vCPUs (AMD EPYC).", "Our DFT code, r²SCAN single point with electric field gradients (6 atoms, 2,250 k-points): 24 s on 4 vCPUs (AMD EPYC).", "Together these used 4.0 vCPU-minutes."]}}